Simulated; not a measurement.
{"formula": "SrMgCo(PO4)2", "space_group": "P-1", "property": "altermagnetism and spin splitting", "method": {"name": "r²SCAN+U (U = 2.3 eV on Co)", "program": "dft", "known_error": "Its classing of a given order agreed with a second analysis for all 137 antiferromagnets in our tests, so it is as sure as the calculated order and structure."}, "notes": ["The remaining notes are on the crystal's structure and ground state.", "In our tests on oxides, the gap in r²SCAN with a U missed measured ones by 0.5 eV on average, and was about as often too wide as too narrow.", "r²SCAN+U can choose the wrong magnetic order, or give one to a crystal that really has none."], "values": {"is_altermagnet": false, "largest_spin_moment_within_a_sphere_μB": 2.57}, "structure": {"cell": {"a": 5.5, "b": 6.748, "c": 9.223, "alpha": 110.5, "beta": 101.31, "gamma": 97.89}, "sites": [["Sr", "2i", 0.241, 0.199, 0.4428], ["Mg", "2i", 0.496, 0.4036, 0.1549], ["Co", "2i", 0.1348, 0.8503, 0.0568], ["P", "2i", 0.1101, 0.574, 0.2617], ["P", "2i", 0.3449, 0.0259, 0.8017], ["O", "2i", 0.1226, 0.4108, 0.0965], ["O", "2i", 0.1205, 0.9493, 0.8628], ["O", "2i", 0.1462, 0.4807, 0.7023], ["O", "2i", 0.1549, 0.8033, 0.2635], ["O", "2i", 0.2499, -0.0001, 0.6292], ["O", "2i", 0.3379, 0.5481, 0.3763], ["O", "2i", 0.4544, 0.1159, 0.1874], ["O", "2i", 0.4877, 0.2625, 0.9181]], "relaxed_in": "r²SCAN+U (U = 2.3 eV on Co)", "starting_structure": "a calculated one from the Materials Project"}, "ground_state": {"method": "r²SCAN+U", "program": "dft", "energy_above_hull_meV_per_atom": 9, "magnetic_order": "antiferromagnetic"}, "notes_on_the_results": {"notes": ["In the calculated order, spins are parallel out to 3.01 Å, and opposed in all of the Co–Co pairs at 4.43 Å and in all at 4.71 Å. The real crystal's pattern can be another.", "It isn't an altermagnet, since a translation takes one spin's atoms to the other's, which makes the two spins' bands the same at every k-point. None of the orders that were searched is one."]}}